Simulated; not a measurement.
{"formula": "Zn2PN3", "space_group": "Cmc2_1", "property": "elastic stiffness", "method": {"name": "r²SCAN, from the stresses under strains of about 1% with the atoms relaxed, at 0 K", "program": "dft", "known_error": "In our tests of r²SCAN on semiconductors and insulators without moments, the bulk modulus was typically 6% from the measured one (167 crystals), and the shear modulus 4%, mostly too high (57)."}, "notes": ["The constants are the independent ones, in Voigt's notation, with x along a and y in the plane of a and b.", "The first three moduli are a polycrystal's, as Hill's means of Reuss's and Voigt's bounds, and they give the sound speeds and the Debye temperature. The hydrostatic bulk modulus is a single crystal's, in the limit of zero pressure. The minimum conductivity is Cahill's estimate of what vibrations alone would carry in the same solid fully disordered, at high temperature, and isn't the crystal's.", "An elastically stable crystal can still have unstable vibrations.", "The remaining notes are on the crystal's structure and ground state.", "The gap in r²SCAN is typically 20 to 30% too narrow, by our tests."], "values": {"bulk_modulus_GPa": 195, "shear_modulus_GPa": 105, "young_modulus_GPa": 266, "poisson_ratio": 0.27, "elastically_stable": true, "elastic_constants_GPa": {"C11": 346, "C12": 132, "C13": 105, "C22": 335, "C23": 116, "C33": 373, "C44": 107, "C55": 91.3, "C66": 95.4}, "density_g_per_cm3": 5.4, "hydrostatic_bulk_modulus_GPa": 195, "bulk_modulus_bounds_GPa": [195, 195], "shear_modulus_bounds_GPa": [104, 105], "universal_anisotropy_index": 0.08, "bulk_over_shear_modulus": 1.87, "young_moduli_along_x_y_z_GPa": [284, 267, 320], "linear_compressibilities_along_x_y_z_per_TPa": [1.73, 1.73, 1.66], "longitudinal_sound_speed_km_per_s": 7.88, "transverse_sound_speed_km_per_s": 4.4, "mean_sound_speed_km_per_s": 4.9, "debye_temperature_K": 667, "minimum_lattice_thermal_conductivity_W_per_m_K": 1.9}, "structure": {"cell": {"a": 9.329, "b": 5.448, "c": 4.931}, "sites": [["Zn", "8b", 0.1649, 0.1593, 0], ["P", "4a", 0, 0.3401, 0.4871], ["N", "4a", 0, 0.3811, 0.8335], ["N", "8b", 0.1445, 0.1958, 0.4043]], "relaxed_in": "r²SCAN", "starting_structure": "a calculated one from the Materials Project"}, "ground_state": {"method": "r²SCAN", "program": "dft", "energy_above_hull_meV_per_atom": 0, "magnetic_order": "none"}, "run_times": {"this_property": ["r²SCAN relaxation in a fixed cell for the elastic constants, 6 runs (12 atoms, 160 k-points): from 16 s (5 steps) to 52 s (6 steps) on 16 vCPUs (AMD EPYC), summing to 2.6 min."]}}